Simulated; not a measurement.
{"formula": "MnCuAu4", "space_group": "P4/mmm", "property": "plasma frequency and Fermi velocity", "method": {"name": "r²SCAN", "program": "The DFT code and BoltzTraP2 26.3.1", "known_error": "In our tests on 28 metals, its plasma frequencies missed the measured ones by 13% in the median and were mostly too high, most of all in the magnets Fe and FeSn, at 1.7 and 2.6 times the measured."}, "notes": ["BoltzTraP2 interpolated the bands from 675 irreducible k-points. The sums over the Fermi surface are at 300 K, without spin–orbit coupling. The plasma frequency is Drude's, unscreened. All electrons are taken to have one mean free path λ, which isn't calculated. Correlations that make electrons heavier are left out.", "These are the figures of the magnetic order that is given, and can change much with that order.", "The remaining notes are on the crystal's structure and ground state.", "r²SCAN can give a metal moments that are too large, or that the real one lacks, and can choose the wrong order."], "structure": {"cell": {"a": 3.296, "c": 8.963}, "sites": [["Mn", "1a", 0, 0, 0], ["Cu", "1d", 0.5, 0.5, 0.5], ["Au", "2g", 0, 0, 0.3458], ["Au", "2h", 0.5, 0.5, 0.1622]], "relaxed_in": "r²SCAN", "starting_structure": "a calculated one from the Open Quantum Materials Database"}, "values": {"plasma_frequency_eV": 5.92, "rms_fermi_velocity_1e5_m_per_s": 8.47, "resistivity_times_mean_free_path_1e-16_ohm_m2": 12.4, "lowest_plasma_frequency_eV": 5.09, "highest_plasma_frequency_eV": 6.29, "resistivity_times_mean_free_path_along_best_axis_1e-16_ohm_m2": 11.0, "resistivity_times_mean_free_path_along_worst_axis_1e-16_ohm_m2": 16.8}, "ground_state": {"method": "r²SCAN", "program": "dft", "energy_above_hull_meV_per_atom": 29, "magnetic_order": "antiferromagnetic"}, "notes_on_the_results": {"notes": ["The plasma frequency is 6.29 eV in the ab plane and 5.09 along c, with a root mean square of 5.92. On their own k-mesh, these sums have 0.30 states per eV and atom at the Fermi level.", "The resistivity times λ is 11.0 × 10⁻¹⁶ Ω m² in the ab plane and 16.8 along c, with a harmonic mean of 12.4."]}, "run_times": {"this_property": ["r²SCAN single point with band energies, 8 runs (12 atoms, 484 k-points, spin-polarised): from 22 s (bands at 56 k-points) to 59 s (bands at 320 k-points) on 16 vCPUs (AMD EPYC), summing to 5.5 min.", "BoltzTraP2, band interpolation and Boltzmann transport, 4 runs (12 atoms, 18 bands): from 26 s (675 irreducible k-points) to 29 s (56 irreducible k-points) on 4 vCPUs (AMD EPYC), summing to 1.8 min.", "Together these used 95 vCPU-minutes."]}}